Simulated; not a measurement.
{"formula": "Y3Rh2Zn9", "space_group": "Immm", "property": "relaxed structure and formation energy", "method": {"name": "r²SCAN", "program": "dft", "known_error": "On alloys and other crystals with few anions or none in our tests, it missed measured formation enthalpies by 0.05 eV per atom and volumes by 1.5% on average. Its competing phases and elements may have used any of our builds. Put on one zero, their energies agreed within 0.13 meV per atom in nine of ten, but about one magnetic run in fifty ended in another state."}, "notes": ["A learned potential took the relaxation's first steps, and DFT finished it. No distortion of lower symmetry was looked for, except any that an order of spins or orbitals brings, so the crystal may be unstable against one.", "The hull is built from a list of measured and predicted phases of these elements, in the same method. Most of those were relaxed by a learned potential and then loosely by DFT, which in a few left the potential's cell as it was.", "In our tests the cohesive energies of 22 transition metals missed by 0.4 eV per atom on average, and a compound carries its elements' errors in proportion.", "The states at the Fermi level are averaged over about 0.1 eV.", "A label such as Y1 counts that element's sites, in the structure's order.", "The formation energy is relative to hcp Y (ferromagnetic in r²SCAN, unlike the real metal; the moments lower that metal by about 40 meV per Y atom), fcc Rh and hcp Zn.", "Our list of phases has no other structure of this formula, so none was compared."], "values": {"formation_energy_eV_per_atom": -0.49, "energy_above_hull_meV_per_atom": 32, "cohesive_energy_eV_per_atom": 3.1, "band_gap_eV": 0.0, "states_at_fermi_level_per_eV_per_atom": 0.56, "unenhanced_sommerfeld_coefficient_mJ_per_K2_per_mol_of_atoms": 1.32, "density_g_per_cm3": 7.31, "volume_Å3_per_atom": 17.22, "magnetic_order": "none", "dimensions_of_bonding": 3, "is_polar": false, "nearest_neighbours_Å": {"Zn–Zn": 2.51, "Rh–Zn": 2.58, "Y–Rh": 2.95, "Y–Zn": 2.96}, "neighbours": {"Y1": "12 Zn (4 at 2.96 and 8 at 3.24 Å)", "Y2": "2 Rh at 2.95 Å and 14 Zn at 3.03 to 3.38 Å", "Rh": "8 Zn (2 at 2.58, 4 at 2.69 and 2 at 2.71 Å) and 2 Y at 2.95 Å", "Zn1": "4 Zn at 2.54 Å, 4 Rh at 2.71 Å and 4 Y at 3.24 Å", "Zn2": "4 Zn (2 at 2.51, 1 at 2.54 and 1 at 2.75 Å), 2 Rh at 2.69 Å and 4 Y (1 at 2.96, 2 at 3.03 and 1 at 3.38 Å) [1 more Zn at 3.19 Å]", "Zn3": "4 Zn (2 at 2.51, 1 at 2.52 and 1 at 2.75 Å), 1 Rh at 2.58 Å and 5 Y (2 at 3.07, 1 at 3.22 and 2 at 3.24 Å)"}, "shortest_distances_of_other_pairs_Å": {"Rh–Rh": 3.34, "Y–Y": 3.89}, "lowest_mixture_of_other_formulas": [{"formula": "YRhZn4", "space_group": "F-43m", "share_of_atoms": 0.714, "formation_energy_eV_per_atom": -0.519, "structure_is_from": "Alexandria"}, {"formula": "YZn2", "space_group": "Imma", "share_of_atoms": 0.214, "formation_energy_eV_per_atom": -0.453, "structure_is_by_analogy": true}, {"formula": "YRhZn", "space_group": "Pnma", "share_of_atoms": 0.071, "formation_energy_eV_per_atom": -0.753, "structure_is_from": "the Materials Project"}], "energy_above_that_mixture_meV_per_atom": 32}, "structure": {"cell": {"a": 4.274, "b": 8.913, "c": 12.659}, "sites": [["Y", "2a", 0, 0, 0], ["Y", "4i", 0, 0, 0.3075], ["Rh", "4h", 0, 0.1871, 0.5], ["Zn", "2d", 0.5, 0, 0.5], ["Zn", "8l", 0, 0.2789, 0.1262], ["Zn", "8l", 0, 0.3589, 0.3358]], "relaxed_in": "r²SCAN", "before_relaxation": {"source": "a calculated one from the Alexandria database", "space_group": "Immm", "cell": {"a": 4.342, "b": 9.061, "c": 12.626}, "sites": [["Y", "2a", 0, 0, 0], ["Y", "4i", 0, 0, 0.3069], ["Rh", "4h", 0, 0.1828, 0.5], ["Zn", "2d", 0.5, 0, 0.5], ["Zn", "8l", 0, 0.2787, 0.1275], ["Zn", "8l", 0, 0.3602, 0.3374]]}}, "notes_on_the_results": {"notes": ["No lower state came from starting with parallel or opposed spins."]}, "run_times": {"relaxation_and_ground_state": ["The learned potential PET-MAD, first guess at the structure, which DFT may not use (14 atoms): 11 s on 4 vCPUs (AMD EPYC).", "r²SCAN single point, 9 runs (14 atoms): from 12 s (135 k-points, light settings) to 38 s (135 k-points, spin-polarised, light settings) on 4 vCPUs (AMD EPYC), summing to 3.3 min.", "r²SCAN single point, 5 runs: from 11 s (14 atoms, 400 k-points) to 35 s (28 atoms, 96 k-points, spin-polarised, light settings) on 16 vCPUs (AMD EPYC), summing to 1.8 min.", "r²SCAN relaxation (14 atoms, 144 k-points, 6 steps): 13 s on 16 vCPUs (AMD EPYC).", "r²SCAN single point with band energies (14 atoms, 288 k-points, bands at 166 k-points): 18 s on 16 vCPUs (AMD EPYC).", "Together these used 52 vCPU-minutes."]}}